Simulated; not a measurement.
{"material": "amorphous Nb₃₉Si₃₇Ge₂₄ oxide", "family": "optical oxide films and glasses", "design": {"base": "Si", "second": "Nb", "second_percent": 39, "third": "Ge", "third_percent": 24, "fourth": null, "fourth_percent": 0}, "nominal_atomic_percent": {"Ge": 7.51, "Nb": 12.21, "O": 68.7, "Si": 11.58}, "method": "The learned potential PET-MAD-S 1.6 cooled 6 melts of about 98 atoms (starting temperature 3600 to 4100 K) at 80 to 91 K/ps, with its pressure corrected to DFT's, to 45% of their starting temperature, and then to 300 K in a few ps. r²SCAN+rVV10 then relaxed each glass's atoms and volume at 0 K. Springs kept the hot anions from pairing. So fast a quench leaves more disorder than a real glass has, and the composition may really crystallise or unmix. VASP then calculated the cells in r²SCAN+rVV10 at one k-point, without spin. A learned potential proposes how the ions follow a strain or a field, and directions in which it slides are pinned. That can leave one cell's modulus a fifth too high. The moduli are Voigt's averages, an upper bound. Neighbours are counted within 1.32 times the cation's usual distance to its three nearest anions, and their means are over the cations. The mean bond length averages each kind of bond's median. The formation energy is from the elements' crystals and molecules, with no correction. The electrons' responses are plain r²SCAN's. The spectrum is of independent electrons on a finer mesh, with the empty bands raised by HSE06's shift. Tauc's line is fitted where α is 30,000 to 200,000 per cm, and no gap is given where it ends well below the cells' lowest transitions. The index is at 633 nm, from ε∞ in a finite field, with that spectrum's dispersion.", "check_against_measurements": {"summary": "Against measurements on dense films and bulk glasses of oxides and oxynitrides, this method's mean error, and its root-mean-square error in a change, were: density 1% low and 5% (45 cases); Young's modulus 18% low and 21% (29 cases); index 1% high and 3% (34 cases); dielectric constant κ 3% low and 37% (76 cases); Tauc gap 13% low and 23% (31 cases, and 1 with no value). Over amorphous materials of all sorts, they were 1% high and 2% for 50 bond lengths, and 1% high and 13% for 53 coordination numbers. No formation energy or thermal conductivity was compared.", "properties": {"density": {"bar": "met", "least_change_taken_as_resolved": "12%"}, "Young's modulus": {"bar": "missed, with an error in a change of 21% (23% among films), against a bar of 11% and 64% for predicting no change", "least_change_taken_as_resolved": "26%"}, "refractive index": {"bar": "missed, with an error in a change of 4.1% among films, against a bar of 3.5% and 19% for predicting no change", "least_change_taken_as_resolved": "7%"}, "dielectric constant κ": {"bar": "missed, with an error in a change of 37% (45% among films), against a bar of 15% and 90% for predicting no change", "least_change_taken_as_resolved": "57%"}, "Tauc gap": {"bar": "missed, with an error in a change of 23%, against a bar of 9% and 39% for predicting no change", "least_change_taken_as_resolved": "26%"}, "mean bond length": {"bar": "missed, with an error in a change of 2.7% among films, against a bar of 2% and 22% for predicting no change", "least_change_taken_as_resolved": "4%"}, "mean coordination number": {"bar": "missed, with an error in a change of 13% (15% among films), against a bar of 10% and 69% for predicting no change", "least_change_taken_as_resolved": "17%"}}}, "density_g_per_cm3": {"mean": 3.245, "standard_error": 0.085, "cells": 6}, "youngs_modulus_gpa": {"mean": 54.511, "standard_error": 3.8, "cells": 6}, "refractive_index": {"mean": 1.735, "standard_error": 0.03, "cells": 4}, "static_dielectric_constant": {"mean": 8.183, "standard_error": 0.484, "cells": 4}, "tauc_gap_ev": {"mean": 4.656, "standard_error": 0.037, "cells": 4}, "mean_coordination": {"mean": 4.503, "standard_error": 0.019, "cells": 6}, "mean_bond_length_angstrom": {"mean": 1.788, "standard_error": 0.003, "cells": 6}, "formation_energy_ev_per_atom": {"mean": -2.605, "standard_error": 0.009, "cells": 6}, "neighbours": {"Ge": {"O": {"number": 4.114, "median_distance_angstrom": 1.749}}, "Nb": {"O": {"number": 5.222, "median_distance_angstrom": 1.929}}, "O": {"Ge": {"number": 0.446, "median_distance_angstrom": 1.749}, "Nb": {"number": 0.926, "median_distance_angstrom": 1.929}, "Si": {"number": 0.68, "median_distance_angstrom": 1.623}}, "Si": {"O": {"number": 4.0, "median_distance_angstrom": 1.623}}}, "spectrum": {"note": "Near and below the gap it includes the defect states that so fast a quench leaves.", "photon_energy_ev": [3.7, 4.2, 4.7, 5.2, 5.7, 6.2, 6.7, 7.2, 7.7], "epsilon_2": [0.0, 0.0, 0.037, 0.46, 1.644, 2.488, 2.661, 2.648, 2.466]}, "notes_on_the_results": {"remarks": ["HSE06's highest filled and lowest empty levels at Γ, which may be a defect's, lie 4.58, 4.79, 4.60, 4.29 eV apart in the cells. It puts the six levels on each side of the gap 1.13 eV further apart, on average, than r²SCAN does.", "Tauc's line is fitted to the cells' mean r²SCAN spectrum of independent electrons, raised by that much, where α is 30,000 to 200,000 cm⁻¹. α first reaches 10,000 cm⁻¹ at 4.85 eV and 100,000 cm⁻¹ at 5.40 eV.", "The cells' own indices are 1.802, 1.765, 1.675, 1.696, and those cells' mean density is 3.245 g/cm³."]}, "run_times": ["melt and quench on the learned potential PET-MAD-S 1.6 (with VASP's single points, to correct its pressure), 6 runs (96 to 102 atoms): 5,514 to 11,146 s each on 4 vCPUs (AMD EPYC, Intel Xeon).", "r²SCAN+rVV10 relaxation in VASP, 6 runs (96 to 102 atoms): 567 to 1,119 s each on 16 vCPUs (AMD EPYC, Intel Xeon).", "r²SCAN response to a field in VASP, 4 runs (96 to 102 atoms): 1,977 to 4,292 s each on 16 vCPUs (AMD EPYC).", "r²SCAN response to a field in VASP (again, by damped steps, as the Born charges had missed their sum rule), 4 runs (96 to 102 atoms): 2,355 to 4,801 s each on 16 vCPUs (AMD EPYC, Intel Xeon).", "r²SCAN+rVV10 force constants in VASP, 4 runs (96 to 102 atoms): 1,038 to 2,341 s each on 16 vCPUs (AMD EPYC, Intel Xeon).", "r²SCAN+rVV10 elastic constants in VASP, 6 runs (96 to 102 atoms): 1,551 to 2,883 s each on 16 vCPUs (AMD EPYC).", "HSE06 levels in VASP, 4 runs (96 to 102 atoms): 155 to 336 s each on 16 vCPUs (AMD EPYC, Intel Xeon).", "r²SCAN optical spectrum in VASP, 4 runs (96 to 102 atoms): 669 to 897 s each on 16 vCPUs (AMD EPYC, Intel Xeon)."]}